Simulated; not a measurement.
{"fragment": "H", "formula": "H", "covered_by": "Pt*, 20 in the cell, or 12.7 a nm²", "face": "PtSi(011)", "about": "Part of a network of reactions for the thermal atomic layer deposition of PtSi on itself. The slab was cut from the crystal at rev-vdW-DF2's lattice (a = 5.657, b = 3.626, c = 5.967 Å), and is 8.2 Å thick, with its lowest 50% of atoms held and Si outermost. In rev-vdW-DF2 it had the lowest surface energy of 37 endings of 9 low-index faces that aren't polar, each in its smallest cell, at chemical potentials midway between those of the film's equilibria with its two neighbouring solids. In rev-vdW-DF2's tests of this slab with Cl, CO and an adatom, a finer k-mesh than the energies' moved an energy of adsorption by up to 0.02 eV (1.4%), and more held layers by 0.11 eV (9.7%), where the percentages are of those energies' mean size.", "method": "Plane-wave PAW DFT in our DFT code. rev-vdW-DF2 made the structures and vibrations, from starts that learned potentials proposed, and r²SCAN+rVV10, optB88-vdW and RPBE are single points on those structures. optB88-vdW is close kin to rev-vdW-DF2, so their agreement shows little. RPBE has no dispersion, so it binds large fragments too weakly, to the slab and to each other. A star marks what is adsorbed. Energies are electronic, with no zero-point energy unless they say so. PET-MAD ran with D3 dispersion. The slab is Pt48Si48, with its lowest 48 atoms held, in a cell of 1.58 nm² by 25 Å, with a dipole correction. Its k-mesh is 2×2 shifted for structures and 2×2 shifted for energies, which are extrapolated from a Gaussian smearing of 0.2 eV. Each energy had a search for lower electronic states. rev-vdW-DF2's also tested for a magnet, and the other methods have spin only where it found one. In a bond or a structure the slab's atoms are marked (s) and the layer's (l), and z is from the slab's highest atom under the layer alone. Atoms count as bonded within 1.22 times the sum of their covalent radii plus 0.1 Å, and hollows of different stacking aren't told apart. Wavenumbers are with the slab held still, so by the reduced mass the stretch of a bond to one of its atoms is too low, by up to about half where that atom is much the lighter. The layer is held still too, so the stretch of a heavy atom's bond to one of its light atoms can be several times too low. The layer serves as the surface. Its atoms stay near their places in the lowest arrangement found in which all touch the slab, and none of the slab's moves by over about 1.8 Å. Each energy is taken against that layer alone. Whatever the equation names is added to the whole layer. Whether such a layer would form, or last at a process's temperature, isn't tested here.", "the_layer_alone_in_rev-vdW-DF2": {"copies_by_their_bonds": {"Pt to 1 Pt and 2 Si": 8, "Pt to 2 Pt and 2 Si": 4, "Pt to 1 Pt and 1 Si": 4, "Pt to 3 Pt and 2 Si": 4}, "contacts_of_bonding_length_between_copies": {"Pt–Pt": 40}, "it_rebuilds_the_face": "It moves atoms of the slab by up to about 1.8 Å."}, "known_errors": ["Against 9 binding energies of H, O and small molecules on Ru, Rh and Ir, derived from measurements, the mean absolute error was 0.33 eV (29% of the mean size) in rev-vdW-DF2, 0.49 (43%) in r²SCAN+rVV10, 0.33 (29%) in optB88-vdW and 0.29 (25%) in RPBE. In rev-vdW-DF2, all of them were too strong. RPBE's error is mostly that of NH₃ and two alkanes, which it binds too weakly or not at all. In rev-vdW-DF2, 7 differences between them of over 0.2 eV (0.61 on average) were 25% off, and 100% had the right sign. So rev-vdW-DF2 missed our pass mark (0.2 eV and 25%, with differences under 50% off and 85% right in sign). Trends between faces are barely tested. No measured case had a halogen, a precursor or a large ligand, or was on Mo or a compound.", "That check is of clean faces. Among spectators only two values were checked, water's binding among O on Ru and CO's barrier to burning among O on Rh (with 0.44 of a layer, against the measured 0.5), and the mean absolute error was 0.18 eV (20% of the mean size) in rev-vdW-DF2, 0.33 (37%) in r²SCAN+rVV10, 0.18 (21%) in optB88-vdW and 0.27 (30%) in RPBE. These are too few for a pass.", "A lower arrangement may exist. A fragment that is no step's reactant has seldom had such a start.", "Of 161 random states and tops on covered faces, a search twice as long from another seed found one lower by over 0.1 eV for 29 (18%), by 1.12 eV at most, and only a higher one for 25. It found one for 1 of the 2 that had none.", "In 14 random cases with no spin in the narrower cells, VASP's r²SCAN+rVV10 gave the saddles' heights over their two ends within 0.008 eV of this program's on average (1.0% of their mean size), and 0.04 eV at worst."], "search": "The learned potential PET-MAD relaxed 32 starts. Another learned potential relaxed the lowest again, with more starts. DFT relaxed 3 of the proposed structures.", "reaction": "0.5 H2(g) → H*", "its_energy_eV": {"covered": {"rev-vdW-DF2": -0.64, "r²SCAN+rVV10": -0.78, "optB88-vdW": -0.57, "RPBE": -0.51, "range": "0.27 eV, 43% of their mean size (0.21 eV without RPBE)", "signs": "agree"}, "clean": {"rev-vdW-DF2": -0.64, "r²SCAN+rVV10": -0.82, "optB88-vdW": -0.64, "RPBE": -0.59}}, "rise_from_the_clean_face_eV": {"rev-vdW-DF2": 0.01, "r²SCAN+rVV10": 0.04, "optB88-vdW": 0.07, "RPBE": 0.09, "range": "0.08 eV, of values near zero (0.06 eV without RPBE)", "signs": "too near zero to tell"}, "in_rev-vdW-DF2": {"bonded": "H to 2 Pt", "bonded_on_the_clean_face": "H to 1 Si", "bonds_to_the_slab_Å": {"H1–Pt(l)": [1.73, 1.81]}, "bader_charge_e": -0.07, "work_function_eV": {"the_layer_alone": 5.52, "with_it": 5.53}, "wavenumbers_cm-1": "402 991 1353", "structure_Å": "H1 0.00 0.00 1.68; Pt(l) 0.44 -1.28 0.60; Pt(l) -1.29 1.00 0.90"}, "doubts": ["Some of these results are doubtful; see the notes after them."], "notes_on_the_results": {"doubts": ["H* moves distant atoms of the slab or the layer by up to 1.0 Å, so its energy may include a change of the face itself.", "The layer itself may not last. In rev-vdW-DF2 a structure of it in which one of the slab's atoms left its site lay 0.66 eV lower, and was set aside."]}, "run_times": ["a search for a fragment's layers with the learned potential PET-MAD (128 atoms): 9,086 s on 16 vCPUs (AMD EPYC).", "anneals by molecular dynamics, and relaxations with a learned potential, and not DFT (116 atoms): 107 s on one shared H100.", "relaxations with a learned potential, and not DFT, 2 runs (116 to 117 atoms): 4 to 7 s each on one shared H100.", "rev-vdW-DF2 relaxation of a slab in our DFT code, 7 runs (116 to 117 atoms): 134 to 875 s each on 16 vCPUs (AMD EPYC, Intel Xeon).", "rev-vdW-DF2 single point on a slab in our DFT code, with a search for lower electronic states, 5 runs (116 to 117 atoms): 47 to 553 s each on 16 vCPUs (AMD EPYC, Intel Xeon).", "a search for a fragment's poses with the learned potential PET-MAD (117 atoms): 212 s on 16 vCPUs (Intel Xeon).", "r²SCAN+rVV10 single point on a slab in our DFT code, with a search for lower electronic states, 3 runs (116 to 117 atoms): 282 to 715 s each on 16 vCPUs (AMD EPYC, Intel Xeon).", "optB88-vdW single point on a slab in our DFT code, with a search for lower electronic states, 3 runs (116 to 117 atoms): 67 to 107 s each on 16 vCPUs (AMD EPYC, Intel Xeon).", "RPBE single point on a slab in our DFT code, with a search for lower electronic states, 3 runs (116 to 117 atoms): 45 to 73 s each on 16 vCPUs (AMD EPYC, Intel Xeon).", "rev-vdW-DF2 force constants of an adsorbate by finite differences in our DFT code (117 atoms): 194 s on 16 vCPUs (Intel Xeon)."]}